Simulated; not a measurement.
{"formula": "Na3AsO3S", "space_group": "R3c", "property": "spin–orbit splittings at the band edges", "method": {"name": "r²SCAN with spin–orbit coupling", "program": "dft", "known_error": "In our tests on 11 semiconductors with no atom heavier than tellurium, r²SCAN's split-off energies were typically 5% under the measured ones (in Carrier and Wei, arXiv:cond-mat/0403409), while its gaps are usually too narrow, and its spin splittings have had only one test against measurement (Sakano et al., arXiv:1205.3005)."}, "notes": ["The bands, and so the gap, were made self-consistent with spin–orbit coupling, with no atom moved.", "The remaining notes are on the crystal's structure and ground state.", "The gap in r²SCAN is typically 20 to 30% too narrow, by our tests."], "structure": {"cell": {"a": 8.596, "c": 11.868}, "sites": [["Na", "18b", 0.0091, 0.3168, 0], ["As", "6a", 0, 0, 0.2782], ["O", "18b", 0.0074, 0.1901, 0.8242], ["S", "6a", 0, 0, 0.0949]], "relaxed_in": "r²SCAN", "starting_structure": "a calculated one, made by putting other elements into a structure from the Materials Project or the Crystallography Open Database and relaxing it with the learned potential PET-OMat"}, "values": {"r²SCAN_gap_without_the_coupling_eV": 3.91, "r²SCAN_gap_with_the_coupling_eV": 3.89, "valence_top_at": "Γ", "conduction_bottom_at": "Γ", "valence_spin_splitting_meV": 0, "valence_spin_splitting_coefficient_α_eV_Å": "under 0.05", "conduction_spin_splitting_meV": 0, "conduction_spin_splitting_coefficient_α_eV_Å": "under 0.05"}, "ground_state": {"method": "r²SCAN", "program": "dft", "energy_above_hull_meV_per_atom": 1, "magnetic_order": "none"}, "notes_on_the_results": {"notes": ["Without the coupling, neither edge is a threefold level that lies clear of the other bands, so no split-off energy is given.", "Spins at the valence edge: the band's two branches lie within 1 meV of each other. Near Γ they have no splitting that is linear in k, or one with a coefficient under 0.05 eV Å.", "Spins at the conduction edge: the band's two branches lie within 1 meV of each other. Near Γ they have no splitting that is linear in k, or one with a coefficient under 0.05 eV Å. The fit gives about 0.011, which is too small to be resolved here."]}, "run_times": {"this_property": ["r²SCAN+SOC single point with band energies (16 atoms, 50 k-points, with a search for the band edges over many further k-points): 38 s on 16 vCPUs (Intel Xeon)."]}}